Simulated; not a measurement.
{"formula": "SiS2", "space_group": "I-42d", "property": "effective masses", "method": {"name": "r²SCAN without spin–orbit coupling or phonons, as the bare bands' conductivity masses, averaged over each edge's carriers at 300 K", "program": "The DFT code and BoltzTraP2 26.3.1", "known_error": "In our tests against HSE06 with spin–orbit coupling, r²SCAN's mean masses were 8% off for the electrons of 12 semiconductors and 13% off for the holes of nine, which were mostly too light."}, "notes": ["A carrier's mass is the harmonic mean over directions.", "The distance to the next band is the least at one k-point, among the states within 0.1 eV of the edge.", "Coordinates of k are in the reciprocal axes of the conventional cell.", "The remaining notes are on the crystal's structure and ground state.", "The measured crystal that matches it was made under high pressure, and may be only metastable at normal pressure.", "A real form can lie above another if it is made at high pressure or temperature. DFT can also misrank two forms, as r²SCAN puts rutile above anatase, and hcp Co above bcc.", "The gap in r²SCAN is typically 20 to 30% too narrow, by our tests."], "caution": "The crystal's structure or ground state is in some doubt; see the notes after the results.", "structure": {"cell": {"a": 5.553, "c": 8.698}, "sites": [["Si", "4a", 0, 0, 0], ["S", "8d", 0.2177, 0.25, 0.125]], "relaxed_in": "r²SCAN", "starting_structure": "a measured one from the Crystallography Open Database"}, "values": {"electron_mass_mₑ": 0.53, "electron_masses_by_direction_mₑ": {"in the ab plane": 0.64, "along c": 0.39}, "electron_density_of_states_mass_mₑ": 0.54, "effective_density_of_conduction_states_at_300_K_per_cm3": 9.9e+18, "conduction_bottom_at": "Γ", "distance_to_the_next_conduction_band_eV": 1.16, "hole_mass_mₑ": 1.4, "hole_masses_by_direction_mₑ": {"in the ab plane": 1.4, "along c": 1.3}, "hole_density_of_states_mass_mₑ": 3.3, "effective_density_of_valence_states_at_300_K_per_cm3": 1.5e+20, "valence_top_at": "near k = (0.68, 0, 0)", "distance_to_the_next_valence_band_eV": 0.19}, "ground_state": {"method": "r²SCAN", "program": "dft", "energy_above_hull_meV_per_atom": 22, "magnetic_order": "none"}, "notes_on_the_results": {"notes": ["The remaining notes are on the crystal's structure and ground state.", "The crystal lies 22 meV per atom above another structure of this formula, one built by analogy with a form of GeS₂, in space group P2_1/c, whose strongest bonds, judged by their lengths, form layers."]}, "run_times": {"this_property": ["r²SCAN single point with band energies, 5 runs (6 atoms, 75 k-points): from 4 s (bands at 1 k-point) to 18 s (bands at 255 k-points) on 4 vCPUs, summing to 49 s.", "r²SCAN single point with band energies, 2 runs (6 atoms, 75 k-points, bands at 320 k-points): 7 to 8 s each on 16 vCPUs (AMD EPYC).", "BoltzTraP2, band interpolation and Boltzmann transport (6 atoms, 4 bands, 601 irreducible k-points): 23 s on 4 vCPUs (Intel Xeon).", "Together these used 8.8 vCPU-minutes."]}}